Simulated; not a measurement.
{"material": "Pnma NiSi(001) on R32 Ni₃Se₂(01-12)", "family": "joints between two conductors", "design": {"substrate": "Ni3Se2", "film": "NiSi", "fit": 1}, "method": "One abrupt interface between two stoichiometric slabs in vacuum, at 0 K, with the film strained to the substrate. Indices are on the axes of each space group's standard setting. Each crystal was relaxed beforehand in r²SCAN+rVV10 in VASP. The learned potential PET-MAD ranked its faces and endings, and with D3 chose the arrangement, and but for magnetic metals and some other magnets set the film's thinning and inner displacements and each slab's far face, which DFT holds as they are. r²SCAN+rVV10 in our DFT code (PAW, 480 eV, dipole correction) relaxed up to 6 Å on each side of the interface, and the same atoms of each slab alone, for up to three pairs of endings. The values are those of the pair with the highest work of separation less the cost of its two cuts, which is the potential's less what the bare slabs gain in DFT.", "check_against_measurements": {"summary": "The works were compared with published values for 30 pairs. The 6 pairs of solid elements, whose values rest on estimated surface energies, were 0.27 J/m² off (root mean square), but the 24 of a metal on a carbide, nitride or boride, mostly measured as liquid drops and then raised by 28% (the median by which the solid metals' calculated surface energies exceed their liquids' measured surface tensions), were 1.3 J/m² too high on average, and their differences hardly beat predicting none (1.15 against 1.26 J/m²). The work functions of 41 faces, nearly all of elements, were 0.31 eV off, and 0.11 eV too low on average. Works between other compounds, and the distance, are unchecked. About a fifth of the library was added after this comparison: most of its magnets, ordered alloys and semimetals, every crystal of over 24 atoms, and those with Pr, Nd or a noble gas.", "properties": {"work of separation": {"bar": "missed, with an error in a change of 1.18 J/m², against a bar of 0.45 and 1.44 for predicting no change", "least_change_taken_as_resolved": "1.45 J/m²"}, "contact potential": {"bar": "missed, with an error in a change of 0.41 eV, against a bar of 0.30 and 0.82 for predicting no change", "least_change_taken_as_resolved": "0.45 eV"}}}, "warnings": ["Nothing tests how far the two crystals would react in time, or whether this interface could be grown. Other faces, endings or oxygen contents can give very different values."], "caution": "Some of these results are doubtful; see the notes after them.", "substrate": {"formula": "Ni3Se2", "space_group": "R32", "lattice_lengths_A": [5.96, 5.96, 7.173], "face": "(01-12)", "cells_in_the_ending": 1, "outer_planes_before_relaxing": "Se, Ni at 0.8 Å, Ni at 1.5 Å, Ni at 2.3 Å (the cut goes through a plane of Se₂, and leaves it partly filled, with Se)", "on_the_relaxed_bare_face": "each element's outermost atom lies at a depth of 0.0 Å for Se and 0.8 Å for Ni", "bare_work_function_eV": 4.9}, "film": {"formula": "NiSi", "space_group": "Pnma", "lattice_lengths_A": [5.109, 3.329, 5.567], "face": "(001)", "cells_in_the_ending": 1, "outer_planes_before_relaxing": "Si, Ni at 0.6 Å, Ni at 1.3 Å, Si at 1.9 Å", "on_the_relaxed_bare_face": "each element's outermost atom lies at a depth of 0.0 Å for Si and 0.7 Å for Ni", "note": "The lattice lengths are the unstrained crystal's, and the bare levels the strained film's.", "bare_work_function_eV": 4.62}, "fit": "3 cells of NiSi(001) on 2 of Ni₃Se₂(01-12), with [1-10] along [2-1-10], in 49.9 Å² and 100 atoms; the film is strained by +3.0% and −5.0% in the plane and +0.6% along its normal", "values": {"work_of_separation_J_per_m2": 2.27, "shortest_distance_across_A": 2.21, "contact_potential_eV": -0.28}, "standard_errors": {}, "definitions": {"work_of_separation_J_per_m2": "The energy to part the interface into two relaxed slabs, with the film still strained.", "shortest_distance_across_A": "The shortest distance between an atom of the substrate and one of the film.", "contact_potential_eV": "The film's work function less the substrate's, on the bare faces that join."}, "search": ["the learned potential PET-MAD, with D3's dispersion, relaxed 32 placings, and has a work of separation of 2.53 J/m² for this one", "Ni₃Se₂ ends, before relaxing and in one cell of its face, in Se, Ni at 0.8 Å, Ni at 1.5 Å, Ni at 2.3 Å (the cut goes through a plane of Se₂, and leaves it partly filled, with Se)", "NiSi ends, before relaxing and in one cell of its face, in Si, Ni at 0.6 Å, Ni at 1.3 Å, Si at 1.9 Å"], "other_endings": [], "bonding": "shortest distance across 2.21 Å (Si–Ni, the film's atom first); contacts within 1.17 times their covalent radii and 0.7 Å of both atoms' shortest: Si–Ni 18.0 per nm² at 2.21–2.50 Å, Ni–Se 6.0 per nm² at 2.29–2.56 Å, Ni–Ni 14.0 per nm² at 2.43–2.86 Å, Si–Se 2.0 per nm² at 2.70 Å", "structure": {"cell_A": [[0.0, 5.96, 0.0], [-8.38, 0.0, 0.0], [0.0, 0.0, 38.4]], "symbols": "Se Ni Ni Ni Se Se Ni Ni Ni Se Se Ni Ni Ni Se Se Ni Ni Ni Se Se Ni Ni Ni Se Se Ni Ni Ni Se Se Ni Ni Ni Se Se Ni Ni Ni Se Si Ni Ni Si Si Ni Ni Si Si Ni Ni Si Si Ni Ni Si Si Ni Ni Si Si Ni Ni Si Si Ni Ni Si Si Ni Ni Si Si Ni Ni Si Si Ni Ni Si Si Ni Ni Si Si Ni Ni Si Si Ni Ni Si Si Ni Ni Si Si Ni Ni Si", "substrate_atoms": 40, "positions_from_the_learned_potential_A": [[-3.42, 2.92, 6.66], [-1.33, 3.39, 7.48], [-0.01, 1.53, 8.33], [-3.34, 3.78, 8.89], [-3.18, 5.95, 9.58], [-1.24, 2.99, 9.73], [-1.12, 0.75, 10.39], [-0.1, 4.49, 11.11], [-3.23, 0.74, 11.84], [-3.18, 2.98, 12.54], [-1.16, 0.0, 12.65], [-1.11, 3.71, 13.32], [-0.05, 1.49, 14.05], [-3.18, 3.74, 14.86], [-3.21, 0.04, 15.64], [-1.11, 2.89, 15.54], [-1.15, 0.79, 16.52], [-4.42, 4.55, 17.14], [-3.3, 1.02, 17.87], [-0.97, 4.77, 17.94], [-7.61, 2.92, 6.66], [-5.52, 3.39, 7.48], [-4.2, 1.53, 8.33], [-7.53, 3.78, 8.89], [-7.37, 5.95, 9.58], [-5.43, 2.99, 9.73], [-5.31, 0.75, 10.39], [-4.29, 4.49, 11.11], [-7.42, 0.74, 11.84], [-7.37, 2.98, 12.54], [-5.35, 0.0, 12.65], [-5.29, 3.72, 13.32], [-4.22, 1.51, 14.06], [-7.42, 3.7, 14.82], [-7.39, 5.94, 15.45], [-5.31, 3.02, 15.54], [-5.37, 0.81, 16.26], [-8.2, 2.73, 17.58], [-7.44, 0.23, 17.78], [-6.34, 4.15, 18.34], [-8.04, 3.2, 31.74], [-5.83, 3.37, 31.4], [-4.41, 5.38, 30.76], [-6.65, 5.18, 30.33], [-6.25, 2.76, 29.22], [-0.13, 2.53, 28.7], [-7.1, 4.53, 28.06], [-4.84, 4.77, 27.49], [-8.04, 3.21, 26.51], [-5.77, 3.45, 25.93], [-4.38, 5.43, 25.28], [-6.64, 5.2, 24.7], [-6.23, 2.77, 23.7], [-0.11, 2.55, 23.14], [-7.09, 4.56, 22.5], [-4.84, 4.71, 21.89], [-8.03, 3.31, 20.96], [-5.62, 3.31, 20.35], [-4.3, 5.3, 19.68], [-5.43, 1.0, 18.48], [-2.46, 5.19, 31.74], [-0.24, 5.36, 31.4], [-7.21, 1.41, 30.76], [-1.06, 1.21, 30.33], [-0.67, 4.75, 29.22], [-2.92, 4.52, 28.7], [-1.51, 0.56, 28.06], [-7.64, 0.8, 27.49], [-2.45, 5.2, 26.51], [-0.19, 5.43, 25.93], [-7.17, 1.46, 25.28], [-1.05, 1.22, 24.7], [-0.66, 4.77, 23.71], [-2.92, 4.53, 23.14], [-1.52, 0.58, 22.51], [-7.67, 0.8, 21.84], [-2.46, 5.23, 20.96], [-0.33, 5.57, 20.21], [-7.25, 1.6, 19.75], [-1.09, 1.35, 18.83], [-5.25, 1.21, 31.74], [-3.04, 1.38, 31.4], [-1.62, 3.39, 30.76], [-3.85, 3.2, 30.33], [-3.46, 0.77, 29.22], [-5.72, 0.55, 28.7], [-4.31, 2.55, 28.06], [-2.05, 2.78, 27.49], [-5.24, 1.22, 26.51], [-2.98, 1.46, 25.93], [-1.58, 3.45, 25.28], [-3.85, 3.21, 24.7], [-3.46, 0.79, 23.72], [-5.72, 0.54, 23.11], [-4.3, 2.5, 22.47], [-2.05, 2.78, 21.9], [-5.24, 1.11, 20.93], [-2.93, 1.46, 20.29], [-1.6, 3.5, 19.75], [-3.72, 3.13, 18.81]], "relaxed_positions_A": [[-3.42, 2.92, 6.66], [-1.33, 3.39, 7.48], [-0.01, 1.53, 8.33], [-3.34, 3.78, 8.89], [-3.18, 5.95, 9.58], [-1.24, 2.99, 9.73], [-1.12, 0.75, 10.39], [-0.1, 4.49, 11.11], [-3.23, 0.74, 11.84], [-3.18, 2.98, 12.54], [-1.16, 0.0, 12.65], [-1.1, 3.71, 13.32], [-0.05, 1.49, 14.05], [-3.2, 3.75, 14.87], [-3.23, 0.03, 15.63], [-1.12, 2.89, 15.52], [-1.17, 0.8, 16.51], [-4.43, 4.55, 17.21], [-3.31, 1.01, 17.91], [-1.04, 4.75, 17.93], [-7.61, 2.92, 6.66], [-5.52, 3.39, 7.48], [-4.2, 1.53, 8.33], [-7.53, 3.78, 8.89], [-7.37, 5.95, 9.58], [-5.43, 2.99, 9.73], [-5.31, 0.75, 10.39], [-4.29, 4.49, 11.11], [-7.42, 0.74, 11.84], [-7.37, 2.98, 12.54], [-5.35, 0.0, 12.65], [-5.28, 3.73, 13.34], [-4.22, 1.52, 14.07], [-7.43, 3.68, 14.81], [-7.4, 5.91, 15.44], [-5.31, 3.0, 15.56], [-5.37, 0.77, 16.27], [-8.24, 2.73, 17.56], [-7.5, 0.19, 17.78], [-6.42, 4.1, 18.34], [-8.0, 3.2, 31.77], [-5.78, 3.37, 31.42], [-4.37, 5.38, 30.78], [-6.6, 5.19, 30.35], [-6.21, 2.76, 29.24], [-0.08, 2.53, 28.73], [-7.05, 4.54, 28.08], [-4.8, 4.77, 27.51], [-7.99, 3.21, 26.53], [-5.73, 3.45, 25.95], [-4.33, 5.43, 25.3], [-6.59, 5.2, 24.72], [-6.18, 2.78, 23.72], [-0.06, 2.54, 23.18], [-7.05, 4.56, 22.52], [-4.8, 4.76, 21.9], [-8.0, 3.31, 20.98], [-5.64, 3.38, 20.39], [-4.21, 5.29, 19.74], [-5.44, 0.82, 18.47], [-2.41, 5.19, 31.77], [-0.2, 5.36, 31.42], [-7.16, 1.41, 30.78], [-1.02, 1.21, 30.35], [-0.62, 4.75, 29.24], [-2.88, 4.52, 28.73], [-1.47, 0.56, 28.08], [-7.59, 0.8, 27.51], [-2.4, 5.2, 26.53], [-0.14, 5.44, 25.95], [-7.12, 1.46, 25.3], [-1.01, 1.23, 24.72], [-0.61, 4.78, 23.74], [-2.88, 4.53, 23.18], [-1.47, 0.57, 22.52], [-7.62, 0.8, 21.83], [-2.4, 5.18, 21.0], [-0.3, 5.58, 20.23], [-7.21, 1.62, 19.72], [-1.07, 1.33, 18.83], [-5.2, 1.21, 31.77], [-2.99, 1.38, 31.42], [-1.57, 3.39, 30.78], [-3.81, 3.2, 30.35], [-3.41, 0.78, 29.24], [-5.67, 0.55, 28.73], [-4.26, 2.55, 28.08], [-2.0, 2.78, 27.51], [-5.2, 1.23, 26.53], [-2.93, 1.46, 25.95], [-1.54, 3.45, 25.3], [-3.8, 3.21, 24.72], [-3.41, 0.8, 23.74], [-5.68, 0.56, 23.13], [-4.27, 2.52, 22.48], [-1.99, 2.77, 21.93], [-5.19, 1.17, 20.89], [-2.83, 1.43, 20.33], [-1.53, 3.46, 19.76], [-3.75, 3.09, 18.91]], "largest_force_eV_per_A": 0.063}, "notes_on_the_results": {"warnings": ["The joined cell has rearranged, moving an atom of Se in Ni₃Se₂ by 2.2 Å and an atom of Si in NiSi by 2.1 Å, and another search could end elsewhere.", "The crystals have begun to react or mix, and the values include that. These atoms have lost at least half of their shortest bonds to their own crystal, and are bonded to the other: 1 Si of NiSi (from Ni to Ni)."]}, "run_times": ["structure search with the learned potential PET-MAD and D3 (100 atoms): 194 s on 16 vCPUs (AMD EPYC).", "r²SCAN+rVV10 relaxation of a slab in our DFT code, 3 runs (40 to 100 atoms): 79 to 286 s each on 16 vCPUs (Intel Xeon).", "r²SCAN+rVV10 single point of a slab in our DFT code, 3 runs (40 to 100 atoms): 67 to 380 s each on 16 vCPUs (Intel Xeon)."]}